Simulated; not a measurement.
{"formula": "La3O4Br", "space_group": "Cmcm", "property": "spin–orbit splittings at the band edges", "method": {"name": "r²SCAN with spin–orbit coupling", "program": "dft", "known_error": "In our tests on 11 semiconductors with no atom heavier than tellurium, r²SCAN's split-off energies were typically 5% under the measured ones (in Carrier and Wei, arXiv:cond-mat/0403409), while its gaps are usually too narrow, and its spin splittings have had only one test against measurement (Sakano et al., arXiv:1205.3005)."}, "notes": ["The bands, and so the gap, were made self-consistent with spin–orbit coupling, with no atom moved.", "The crystal has an inversion, which with time reversal keeps every level twofold, so no band's spins are split.", "The remaining notes are on the crystal's structure and ground state.", "The gap in r²SCAN is typically 20 to 30% too narrow, by our tests."], "values": {"r²SCAN_gap_without_the_coupling_eV": 4.39, "r²SCAN_gap_with_the_coupling_eV": 4.36, "valence_top_at": "Γ", "conduction_bottom_at": "Γ", "valence_spin_splitting_meV": 0, "valence_spin_splitting_coefficient_α_eV_Å": 0, "conduction_spin_splitting_meV": 0, "conduction_spin_splitting_coefficient_α_eV_Å": 0}, "structure": {"cell": {"a": 4.271, "b": 12.585, "c": 12.399}, "sites": [["La", "4c", 0, 0.3796, 0.25], ["La", "8f", 0, 0.321, 0.6013], ["O", "4c", 0, 0.5634, 0.25], ["O", "4c", 0, 0.7995, 0.25], ["O", "8f", 0, 0.2674, 0.0899], ["Br", "4a", 0, 0, 0]], "relaxed_in": "r²SCAN", "starting_structure": "a guess, made by putting other elements into another crystal's structure, and relaxing or resizing it with learned potentials"}, "ground_state": {"method": "r²SCAN", "program": "dft", "energy_above_hull_meV_per_atom": 0, "magnetic_order": "none"}, "notes_on_the_results": {"notes": ["Without the coupling, neither edge is a threefold level that lies clear of the other bands, so no split-off energy is given."]}, "run_times": {"this_property": ["r²SCAN+SOC single point with band energies (16 atoms, 40 k-points, with a search for the band edges over many further k-points): 36 s on 16 vCPUs (Intel Xeon)."]}}